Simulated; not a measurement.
{"formula": "NbV2Ir3", "space_group": "P4/mmm", "property": "Bader charges", "method": {"name": "r²SCAN, with Bader's analysis of the density", "program": "our DFT code", "known_error": "In our tests on over 100 crystals, our DFT code's and VASP's mean charges of an element differed by 0.01 e in the median, and by about 0.3 e at most, in perchlorates, where our DFT code's match a calculation with all the electrons."}, "notes": ["A Bader charge is not an oxidation state: in a salt it's usually smaller, and in an alloy it also counts how the atoms share the space.", "Our own script averages the atoms' charges, and gives any maximum of the density on a bond between two like atoms of a non-metal or metalloid to those atoms.", "Electrons between the atoms, as in an electride, count as an atom's unless the density has a maximum there.", "The values leave out spin–orbit coupling.", "The remaining notes are on the crystal's structure and ground state.", "r²SCAN can give a metal moments that are too large, or that the real one lacks, and can choose the wrong order."], "caution": "The crystal's structure or ground state is in some doubt; see the notes after the results.", "structure": {"cell": {"a": 2.801, "c": 11.051}, "sites": [["Nb", "1a", 0, 0, 0], ["V", "2g", 0, 0, 0.3379], ["Ir", "1d", 0.5, 0.5, 0.5], ["Ir", "2h", 0.5, 0.5, 0.1846]], "relaxed_in": "r²SCAN", "starting_structure": "a calculated one from the Alexandria database"}, "values": {"mean_charges_e": {"Nb": 1.15, "V": 1.25, "Ir": -1.22}, "mean_basin_volumes_Å3": {"Nb": 12.9, "V": 8.9, "Ir": 18.6}}, "ground_state": {"method": "r²SCAN", "program": "our DFT code", "energy_above_hull_meV_per_atom": 43, "magnetic_order": "ferromagnetic", "kind_of_order_is_decided_in_this_method": false}, "notes_on_the_results": {"notes": ["The remaining notes are on the crystal's structure and ground state.", "The magnetic order is undecided, since the lowest states are too close to rank with confidence."]}, "run_times": {"this_property": ["Our DFT code, r²SCAN single point with Bader charges (6 atoms, 1,600 k-points, spin-polarised): 2.7 min on 4 vCPUs (AMD EPYC)."]}}